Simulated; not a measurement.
{"formula": "SrCaRh2Zn", "space_group": "Imm2", "property": "relaxed structure and formation energy", "method": {"name": "r²SCAN", "program": "dft", "known_error": "On alloys and other crystals with few anions or none in our tests, it missed measured formation enthalpies by 0.05 eV per atom and volumes by 1.5% on average. Its competing phases and elements may have used any of our builds. Put on one zero, their energies agreed within 0.13 meV per atom in nine of ten, but about one magnetic run in fifty ended in another state."}, "notes": ["A learned potential took the relaxation's first steps, and DFT finished it. No distortion of lower symmetry was looked for, except any that an order of spins or orbitals brings, so the crystal may be unstable against one.", "The hull is built from a list of measured and predicted phases of these elements, in the same method. Most of those were relaxed by a learned potential and then loosely by DFT, which in a few left the potential's cell as it was.", "In our tests the cohesive energies of 22 transition metals missed by 0.4 eV per atom on average, and a compound carries its elements' errors in proportion.", "The states at the Fermi level are averaged over about 0.1 eV.", "The formation energy is relative to fcc Sr (ferromagnetic in r²SCAN, unlike the real metal; the moments lower that metal by about 8 meV per Sr atom), fcc Ca, fcc Rh and hcp Zn.", "Our list of phases has no other structure of this formula, so none was compared."], "values": {"formation_energy_eV_per_atom": -0.421, "energy_above_hull_meV_per_atom": 30, "cohesive_energy_eV_per_atom": 3.67, "band_gap_eV": 0.0, "states_at_fermi_level_per_eV_per_atom": 0.39, "unenhanced_sommerfeld_coefficient_mJ_per_K2_per_mol_of_atoms": 0.93, "density_g_per_cm3": 6.24, "volume_Å3_per_atom": 21.22, "magnetic_order": "none", "dimensions_of_bonding": 3, "is_polar": true, "nearest_neighbours_Å": {"Rh–Zn": 2.55, "Ca–Rh": 3.05, "Sr–Rh": 3.05}, "neighbours": {"Sr": "6 Rh (2 at 3.05 and 4 at 3.08 Å), 4 Zn (2 at 3.38 and 2 at 3.39 Å) and 5 Ca (1 at 3.61 and 4 at 3.64 Å)", "Ca": "6 Rh (4 at 3.05 and 2 at 3.09 Å), 4 Zn (2 at 3.36 and 2 at 3.41 Å) and 5 Sr (1 at 3.61 and 4 at 3.64 Å)", "Rh": "2 Zn at 2.55 Å, 2 Rh at 2.75 and 3.00 Å, 3 Sr (1 at 3.05 and 2 at 3.08 Å) and 3 Ca (2 at 3.05 and 1 at 3.09 Å)", "Zn": "4 Rh at 2.55 Å, 4 Ca (2 at 3.36 and 2 at 3.41 Å) and 4 Sr (2 at 3.38 and 2 at 3.39 Å) [icosahedron]"}, "lowest_mixture_of_other_formulas": [{"formula": "Ca2Rh3Zn", "space_group": "R-3m", "share_of_atoms": 0.6, "formation_energy_eV_per_atom": -0.503, "structure_is_from": "Alexandria"}, {"formula": "Sr2RhZn", "space_group": "R3m", "share_of_atoms": 0.4, "formation_energy_eV_per_atom": -0.373, "structure_is_from": "Alexandria"}], "energy_above_that_mixture_meV_per_atom": 30}, "structure": {"cell": {"a": 4.12, "b": 5.752, "c": 8.957}, "sites": [["Sr", "2a", 0, 0, 0], ["Ca", "2a", 0, 0, 0.4027], ["Rh", "4d", 0, 0.2611, 0.7039], ["Zn", "2b", 0, 0.5, 0.1989]], "relaxed_in": "r²SCAN", "before_relaxation": {"source": "a calculated one from the Open Quantum Materials Database", "space_group": "Imm2", "cell": {"a": 4.161, "b": 5.809, "c": 9.002}, "sites": [["Sr", "2a", 0, 0, 0], ["Ca", "2a", 0, 0, 0.405], ["Rh", "4d", 0, 0.2627, 0.7045], ["Zn", "2b", 0, 0.5, 0.1993]]}}, "notes_on_the_results": {"notes": ["No lower state came from starting with parallel or opposed spins."]}, "run_times": {"relaxation_and_ground_state": ["The learned potential PET-MAD, first guess at the structure, which DFT may not use (5 atoms): 13 s on 4 vCPUs (AMD EPYC).", "r²SCAN single point, 9 runs: from 8 s (5 atoms, 288 k-points, light settings) to 19 s (10 atoms, 144 k-points, spin-polarised, light settings) on 4 vCPUs (AMD EPYC), summing to 2.1 min.", "r²SCAN single point, 3 runs (10 atoms, spin-polarised, light settings): from 5 s (144 k-points) to 8 s (180 k-points) on 16 vCPUs (AMD EPYC), summing to 21 s.", "r²SCAN relaxation (5 atoms, 432 k-points, 5 steps): 25 s on 4 vCPUs (AMD EPYC).", "r²SCAN single point with band energies (5 atoms, 576 k-points, bands at 331 k-points): 25 s on 4 vCPUs (AMD EPYC).", "Together these used 18 vCPU-minutes."]}}